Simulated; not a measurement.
{"subject": "Diffusion of one Ga adatom on W(100)", "series": ["Adatoms on W(100), in which the adatom changes", "Ga adatoms on metals' bcc (100) faces, in which the substrate's metal changes"], "substrate": "The cell has W₉₆ and one adatom, in 12.65 × 12.65 Å at 90°, and is 23.4 Å high. It was cut from the bcc crystal (a = 3.162 Å in r²SCAN+rVV10), and its lowest 32 atoms are held. The clean slab was relaxed in each semilocal method, also from one random shake, after which it distorted by up to 0.27 Å in r²SCAN+rVV10 (which lowers the cell by 1.60 eV). Each method keeps its own lowest structure, and the others' began from r²SCAN+rVV10's. No other reconstruction was tried, whatever the real face does.", "method": {"r²SCAN+rVV10": "Plane-wave PAW in the DFT code, with a cutoff of 450 eV (the middle of a smooth one), 3 × 3 k-points centred on Γ, Gaussian smearing of 0.15 eV extrapolated to zero, and a dipole correction. Sites and saddles were run without spin, unless a test of each found a lower magnetic state. Each site and saddle is converged to 0.03 eV/Å on DFT's own forces, and each saddle's DFT curvature along its path is negative or nearly zero, unless a doubt says otherwise. Forces had an SCF tolerance of 1e-6 eV an atom, which is looser than the default. Each energy had the default, and the program's search for lower electronic states. In a magnetic slab that search keeps the order of the slab's moments.", "PBEsol": "Converged in the same way at its own lattice constant (-0.2%), with a cutoff of 420 eV. Its points began at r²SCAN+rVV10's, and it had no search of its own for other sites or paths.", "RPBE": "Converged in the same way at its own lattice constant (+1.1%), with a cutoff of 420 eV. Its points began at r²SCAN+rVV10's, and it had no search of its own for other sites or paths.", "search": "The learned potential PET-MAD-S v1.6.0, corrected to this case's 26 r²SCAN+rVV10 points, proposed the structures. From 9 unlike places it found 1 site and traced 2 paths between sites, and 3 exchanges with one surface atom, of which DFT followed the lowest if it came within about 0.6 eV of the hops. Every energy here is DFT's, but which sites a saddle joins, and the stability of each point in other directions, rest on that corrected potential.", "left_out": "The energies have no zero-point or thermal part, and no spin–orbit coupling. The cell is neutral, and the surface has no defects but those named."}, "known_errors": ["Against 87 measured barriers on flat faces, mostly of metals, r²SCAN+rVV10's median error is 26% (0.08 eV), more often too high than too low, which misses our mark of 20%. Between cases that share an adatom or a substrate and differ by over 0.1 eV, it has the right order in 169 of 186 pairs, with a mean error of 47% of the mean difference. The measurements have errors too, and those of different laboratories sometimes differ severalfold. On the 67 that all three have, the median errors are 25% in r²SCAN+rVV10, 26% in PBEsol and 19% in RPBE.", "Against 26 measured adsorption energies of metal atoms, nearly all on metals, r²SCAN+rVV10's median error is 26% (0.53 eV; always guessing the measured median gives 15%), and it binds too strongly in 21. That misses our mark of 10%.", "A harder search from other starts, begun on another potential, was made for 24 random cases of this sort. It changed none of 31 barriers by over 0.03 eV, and 2 more had a value in only one of the searches. Rearranged structures are only met by chance, and it met one over 0.1 eV below the usual search's lowest in 1 of those cases. In one its lowest site was 1.6 eV (20%) higher.", "In 15 random cases on flat metals, two more layers with a finer k-mesh and more vacuum changed barriers by a mean of 0.01 eV (2% of their mean size) and at most 0.03 eV, and adsorption energies by a mean of 0.04 eV (1% or less of their mean size) and at most 0.14 eV. In 1 case the larger cell gave no barrier. In one more the two cells' lowest sites were unlike structures, 2.8 eV apart.", "In 11 random cases on flat metals, a wider cell changed barriers by a mean of 0.01 eV (3% of their mean size) and at most 0.07 eV, and adsorption energies by a mean of 0.04 eV (1% of their mean size) and at most 0.11 eV. In one more the two cells' lowest sites were unlike structures, 1.1 eV apart."], "meanings": "An adsorption energy is from the clean slab and the free atom, and is negative where the atom binds. A barrier for hopping is the highest saddle on the lowest route that was found from the adatom's lowest site to a copy of it, less that site's energy. A structure counts as rearranged, and not as a site, if an atom of the slab has left its place, or if the adatom lies over 2 Å below where it would touch the slab from above (by covalent radii). In an exchange the adatom takes a surface atom's place, and that atom becomes the adatom. Its barrier also counts from the lowest site.", "doubts": ["Some of these results are doubtful; see the notes after them."], "energies_eV": {"barrier for hopping, in the easiest direction": {"r²SCAN+rVV10": 1.302, "PBEsol": 1.27, "RPBE": 1.05}, "barrier for hopping, in any other direction": {"r²SCAN+rVV10": 1.614, "PBEsol": 1.56, "RPBE": 1.32}, "barrier for exchange with a surface atom": {"r²SCAN+rVV10": 2.067, "PBEsol": 1.864, "RPBE": 1.773}, "adsorption energy": {"r²SCAN+rVV10": -4.846, "PBEsol": -4.77, "RPBE": -3.81}, "energy after an exchange, from the adatom's lowest site": {"r²SCAN+rVV10": 1.22}}, "agreement_between_methods": ["The barrier for hopping spans 0.252 eV among these 3 methods, or 21% of their mean size.", "The adsorption energy spans 1.036 eV among these 3 methods, or 23% of their mean size.", "Of the easiest hop and exchange, the easiest hop is lower in r²SCAN+rVV10, PBEsol and RPBE.", "They agree on the sign of each energy that more than one of them gives."], "rates_per_second": {"about": "At 25, 100, 250 and 400 °C, for crossing one copy of that saddle from the site that its barrier counts from, by transition-state theory with no tunnelling or recrossing. Every method takes r²SCAN+rVV10's prefactors, which treat the adatom alone, on a held slab, as a quantum harmonic oscillator. The prefactors haven't been checked against measurements, and an error of 0.1 eV in a barrier changes a rate 49-fold at 25 °C and 5.6-fold at 400 °C.", "hopping, in the easiest direction": {"prefactor": "5.6e12, 5.6e12, 5.5e12, 5.5e12 (from vibrations of 4.7, 4.8 and 5.3 THz at the site, and 4.6 and 4.7 THz across the saddle)", "r²SCAN+rVV10": "5.5e-10, 1.4e-5, 1.6e0, 9.8e2", "PBEsol": "1.9e-9, 3.9e-5, 3.2e0, 1.7e3", "RPBE": "1.0e-5, 3.7e-2, 4.2e2, 7.6e4", "fastest_over_slowest": "1.8e4, 2.5e3, 2.7e2, 77"}, "hopping, in any other direction": {"prefactor": "5.3e12, 5.2e12, 5.2e12, 5.2e12 (from vibrations of 4.7, 4.8 and 5.3 THz at the site, and 4.4 and 5.3 THz across the saddle)", "r²SCAN+rVV10": "2.8e-15, 8.3e-10, 1.5e-3, 4.3e0", "PBEsol": "2.3e-14, 4.5e-9, 4.9e-3, 1.1e1", "RPBE": "2.6e-10, 7.8e-6, 1.0e0, 6.8e2", "fastest_over_slowest": "9.3e4, 9.3e3, 6.8e2, 1.6e2"}, "exchange with a surface atom": {"prefactor": "5.6e12, 5.6e12, 5.5e12, 5.5e12 (assumed to be that for hopping in the easiest direction, so these rates may be tenfold off or more)", "r²SCAN+rVV10": "6.5e-23, 6.7e-16, 6.7e-8, 1.8e-3", "PBEsol": "1.7e-19, 3.7e-13, 6.1e-6, 6.1e-2", "RPBE": "6.0e-18, 6.3e-12, 4.6e-5, 2.9e-1", "fastest_over_slowest": "9.3e4, 9.3e3, 6.8e2, 1.6e2"}}, "routes_in_r²SCAN+rVV10": {"barrier for hopping, in the easiest direction": "On the corrected potential the route has 2 moves, of 3.1 and 3.1 Å, and advances by (-3.2, -3.2) Å.", "barrier for hopping, in any other direction": "On the corrected potential the route has 2 moves, of 3.3 and 3.1 Å, and advances by (3.2, -3.2) Å.", "barrier for exchange with a surface atom": "On the corrected potential the W atom that is pushed out ends 4.6 Å from where the adatom was."}, "sites_and_saddles_in_r²SCAN+rVV10": {"lowest site": {"place": "0.2 Å from a fourfold hollow", "nearest_neighbours_A": "1 W at 2.63, 2 W at 2.66, 1 W at 2.68, 1 W at 2.79", "height_over_the_clean_slab's_outermost_atom_A": 1.31, "most_displaced_atom_of_the_slab": "W, by 0.22 Å", "adatom's_Bader_charge_e": -0.4, "adatom's_Hirshfeld_moment_muB": 0.0, "cell's_moment_muB": 0.89, "change_in_the_work_function_eV": 0.02, "atoms_around_the_adatom_A": "Ga 0.00 0.00 0.00; W -1.60 1.60 -1.33; W -1.76 -1.51 -1.30; W 1.51 1.76 -1.30; W 1.66 -1.66 -1.28; W -0.06 0.06 -2.79; W 3.08 0.09 -2.80; W -0.09 -3.08 -2.80"}, "saddle of the hop in the easiest direction": {"energy_over_the_lowest_site_eV": 1.302, "place": "a bridge", "nearest_neighbours_A": "2 W at 2.56", "height_over_the_clean_slab's_outermost_atom_A": 1.82, "most_displaced_atom_of_the_slab": "W, by 0.06 Å", "adatom's_Bader_charge_e": -0.09, "adatom's_Hirshfeld_moment_muB": 0.0, "cell's_moment_muB": 0.13, "change_in_the_work_function_eV": -0.01, "adatom's_rough_share_of_the_motion_along_the_path": 0.97, "atoms_around_the_adatom_A": "Ga 0.00 0.00 0.00; W 1.82 -0.21 -1.80; W -1.82 0.21 -1.80; W -0.02 -1.55 -3.30; W 0.03 1.56 -3.30; W -1.41 2.94 -1.80; W 1.42 -2.94 -1.81; W -1.43 -3.34 -1.83; W 1.43 3.35 -1.83"}, "saddle of the hop in another direction": {"energy_over_the_lowest_site_eV": 1.614, "place": "a bridge", "nearest_neighbours_A": "2 W at 2.54", "height_over_the_clean_slab's_outermost_atom_A": 1.99, "most_displaced_atom_of_the_slab": "W, by 0.21 Å", "adatom's_Bader_charge_e": -0.1, "adatom's_Hirshfeld_moment_muB": 0.0, "cell's_moment_muB": 0.47, "change_in_the_work_function_eV": 0.01, "adatom's_rough_share_of_the_motion_along_the_path": 0.99, "atoms_around_the_adatom_A": "Ga 0.00 0.00 0.00; W 0.23 1.60 -1.96; W -0.23 -1.60 -1.96; W 1.59 -0.02 -3.43; W -1.59 0.02 -3.43; W -2.95 -1.79 -1.96; W 2.95 1.79 -1.96"}, "saddle of the exchange": {"energy_over_the_lowest_site_eV": 2.067, "nearest_neighbours_A": "2 W at 2.68, 2 W at 2.70", "height_over_the_clean_slab's_outermost_atom_A": 0.97, "most_displaced_atom_of_the_slab": "W, by 1.60 Å, with its neighbours 1 W at 2.43, 1 W at 2.57, 1 W at 2.69, 1 Ga at 2.70, 1 W at 2.92 Å", "adatom's_Bader_charge_e": -0.27, "adatom's_Hirshfeld_moment_muB": 0.0, "cell's_moment_muB": 0.45, "change_in_the_work_function_eV": 0.05, "adatom's_rough_share_of_the_motion_along_the_path": 0.49, "atoms_around_the_adatom_A": "Ga 0.00 0.00 0.00; W 0.87 0.57 -2.47; W -0.92 2.33 -0.95; W 2.29 -0.99 -1.01; W -1.72 -2.06 -0.29; W -2.27 0.51 -2.40; W 2.58 2.02 -0.98; W 0.79 -2.59 -2.39"}, "end of the exchange": {"energy_over_the_lowest_site_eV": 1.22, "nearest_neighbours_A": "1 W at 2.72, 1 W at 2.76, 1 W at 2.78, 1 W at 2.79, 1 W at 2.80, 1 W at 3.02, 1 W at 3.03, 1 W at 3.09, 1 W at 3.21", "height_over_the_clean_slab's_outermost_atom_A": 0.17, "most_displaced_atom_of_the_slab": "W, by 2.82 Å, with its neighbours 1 W at 2.49, 1 W at 2.52, 1 W at 2.53, 1 Ga at 2.72, 1 W at 2.96 Å", "place": "in the place of the atom that it pushed out", "adatom's_Bader_charge_e": -0.05, "adatom's_Hirshfeld_moment_muB": 0.0, "change_in_the_work_function_eV": -0.32, "atoms_around_the_adatom_A": "Ga 0.00 0.00 0.00; W -1.72 -1.69 1.26; W 1.56 1.61 -1.61; W 1.58 -1.57 -1.66; W -1.59 -1.56 -1.69; W -1.60 1.60 -1.64; W -0.12 -3.01 -0.16; W 3.02 0.05 -0.23; W -3.09 -0.09 -0.15; W -0.01 0.02 -3.21; W -0.12 3.36 -0.20"}}, "clean_surface": {"work_function_eV": {"r²SCAN+rVV10": 4.43, "PBEsol": 4.42, "RPBE": 4.17}, "top_layer's_d_band_centre_from_the_Fermi_level_eV": {"r²SCAN+rVV10": {"W": 0.11}}, "largest_Hirshfeld_moment_of_an_atom_muB": {"r²SCAN+rVV10": 0.47, "PBEsol": 0.0, "RPBE": 0.0}}, "free_atom": {"moment_muB": {"r²SCAN+rVV10": 1.0, "PBEsol": 1.0, "RPBE": 1.0}}, "notes_on_the_results": {"doubts": ["For the clean slab, the program warned in r²SCAN+rVV10 that a lower electronic state was seen but not reached.", "The clean slab is magnetic in r²SCAN+rVV10 (up to 0.47 μB on an atom), but not in PBEsol and RPBE. That magnetism may be an error of the functional, which its values then carry."]}, "run_times": ["r²SCAN+rVV10 relaxation of a bulk metal in the DFT code (1 atoms): 9 s on 8 vCPUs (AMD EPYC).", "r²SCAN+rVV10 relaxation of a clean slab (96 atoms): 1,709 s on 16 vCPUs (AMD EPYC).", "search for sites and paths on the learned potential PET-MAD-S v1.6.0 (97 atoms): 249 s on 8 vCPUs (AMD EPYC).", "r²SCAN+rVV10 single points that steer the search in the DFT code, 3 runs (97 atoms): 15 to 20 s each on one H100.", "search for sites and paths on the learned potential PET-MAD-S v1.6.0, corrected to the DFT points so far, 3 runs (97 atoms): 195 to 678 s each on 8 vCPUs (AMD EPYC, Intel Xeon).", "r²SCAN+rVV10 points that settle a minimum, and its search for lower states, in the DFT code, 2 runs (97 atoms): 127 to 305 s each on one H100.", "r²SCAN+rVV10 points that settle a saddle, and its search for lower states, in the DFT code, 3 runs (97 atoms): 156 to 191 s each on one H100.", "r²SCAN+rVV10 single point of a clean slab, with the search for lower states, in the DFT code (96 atoms): 4,902 s on 16 vCPUs (AMD EPYC).", "r²SCAN+rVV10 states of a free atom in the DFT code (1 atoms): 423 s on 8 vCPUs (Intel Xeon).", "r²SCAN+rVV10 single points for the adatom's vibrations in the DFT code, 3 runs (97 atoms): 65 to 68 s each on one H100.", "PBEsol relaxation of a bulk metal in the DFT code (1 atoms): 8 s on 8 vCPUs (AMD EPYC).", "PBEsol relaxation of a clean slab, 2 runs (96 atoms): 51 to 537 s each on 16 vCPUs (AMD EPYC).", "PBEsol single point of a clean slab, with the search for lower states, in the DFT code (96 atoms): 509 s on 16 vCPUs (AMD EPYC).", "PBEsol states of a free atom in the DFT code (1 atoms): 41 s on 8 vCPUs (AMD EPYC).", "PBEsol points that settle a minimum, and its search for lower states, in the DFT code (97 atoms): 35 s on one H100.", "PBEsol points that settle a saddle, and its search for lower states, in the DFT code, 3 runs (97 atoms): 41 to 86 s each on one H100.", "RPBE relaxation of a bulk metal in the DFT code (1 atoms): 7 s on 8 vCPUs (AMD EPYC).", "RPBE relaxation of a clean slab, 2 runs (96 atoms): 40 to 506 s each on 16 vCPUs (AMD EPYC).", "RPBE single point of a clean slab, with the search for lower states, in the DFT code (96 atoms): 444 s on 16 vCPUs (AMD EPYC).", "RPBE states of a free atom in the DFT code (1 atoms): 42 s on 8 vCPUs (AMD EPYC).", "RPBE points that settle a minimum, and its search for lower states, in the DFT code (97 atoms): 57 s on one H100.", "RPBE points that settle a saddle, and its search for lower states, in the DFT code, 3 runs (97 atoms): 44 to 70 s each on one H100."]}